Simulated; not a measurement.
{"formula": "Bi2Ge2S5", "space_group": "P-3m1", "property": "Seebeck coefficient against doping and temperature", "of": {"carriers": "holes"}, "method": {"name": "Boltzmann equation at a constant relaxation time, on r²SCAN's bands with spin–orbit coupling and without rVV10", "program": "The DFT code and BoltzTraP2 26.3.1", "known_error": "In our tests on 18 doped crystals with gaps under 1 eV in r²SCAN, it missed 76 measured coefficients by 24 μV/K in the median, and nine in ten by under 100. Our checks add no k-points between the lines that a note describes, so a value can occasionally be off by several times what they show, above all where many bands cross near an edge, as in a supercell."}, "notes": ["Each mass is that of one parabolic band with as many holes and the same conductivity or Seebeck coefficient. Those are of the holes alone, and count the undoped crystal's own among them.", "The values without an axis are for grains of all orientations side by side.", "While one sign of carrier conducts, the coefficient depends on how the relaxation time changes with energy, and not on its length. The second set of values has scattering in proportion to the density of states, which in doped crystals missed measurements by more, nearly always falling short, and sometimes had the wrong sign.", "The highest power factor is sought among the dopings of 10¹⁷ to 10²¹ per cm³ that give the coefficient the carriers' own sign, and leave the Fermi level within 0.5 eV of the gap.", "Doping only moves the Fermi level in the static crystal's bands, which is crude at 10²¹ per cm³. Phonon drag and polarons are left out, and whether the crystal can be so doped or so heated isn't calculated.", "The remaining notes are on the crystal's structure and ground state.", "The ground state's two gaps alone don't show whether spin–orbit coupling has inverted the bands.", "Without spin–orbit coupling, the gap in r²SCAN+rVV10 of a compound of Pb, Bi or Po can be far wider than the real one, as it is in PbTe and Bi₂Te₃.", "With spin–orbit coupling a gap in r²SCAN+rVV10 is usually too narrow, unless the bands are inverted, so it needn't be nearer the real one than the gap without."], "caution": "Some of these results are doubtful; see the notes after them.", "structure": {"cell": {"a": 3.925, "c": 15.657}, "sites": [["Bi", "2c", 0, 0, 0.3154], ["Ge", "2d", "1/3", "2/3", 0.0971], ["S", "1a", 0, 0, 0], ["S", "2d", "1/3", "2/3", 0.4099], ["S", "2d", "1/3", "2/3", 0.8074]], "relaxed_in": "r²SCAN+rVV10", "starting_structure": "a calculated one, made by putting other elements into a structure from the Materials Project or the Crystallography Open Database and relaxing it with the learned potential PET-OMat"}, "values": {"net_doping_per_cm3": [1e+18, 1e+19, 1e+20, 1e+21], "seebeck_coefficient_microvolt_per_K": {"300 K": [547, 351, 177, 64], "600 K": [217, 437, 275, 110], "900 K": [69, 180, 309, 141]}, "seebeck_coefficient_with_scattering_by_density_of_states_microvolt_per_K": {"300 K": [471, 276, 97, 20], "600 K": [-204, 242, 188, 56], "900 K": [-199, -158, 171, 92]}, "seebeck_coefficient_by_axis_microvolt_per_K": {"a": {"300 K": [555, 360, 187, 81], "600 K": [109, 441, 296, 130], "900 K": [-3, 116, 322, 157]}, "c": {"300 K": [538, 342, 164, 31], "600 K": [501, 430, 242, 63], "900 K": [392, 393, 282, 97]}}, "conductivity_over_relaxation_time_1e18_per_ohm_m_s": {"300 K": [0.06, 0.59, 5.4, 36], "600 K": [0.15, 0.45, 4.1, 31], "900 K": [0.87, 0.93, 3.3, 27]}, "conductivity_over_relaxation_time_by_axis_1e18_per_ohm_m_s": {"a": {"300 K": [0.048, 0.48, 4.5, 35], "600 K": [0.16, 0.41, 3.8, 33], "900 K": [1.1, 1.1, 3.4, 29]}, "c": {"300 K": [0.083, 0.82, 7.3, 37], "600 K": [0.12, 0.52, 4.7, 27], "900 K": [0.48, 0.65, 3.2, 21]}}, "undoped_seebeck_coefficient_microvolt_per_K": {"300 K": 84, "600 K": 90, "900 K": 56}, "undoped_seebeck_coefficient_with_scattering_by_density_of_states_microvolt_per_K": {"300 K": -490, "600 K": -257, "900 K": -202}, "undoped_seebeck_coefficient_by_axis_microvolt_per_K": {"a": {"300 K": -138, "600 K": -26, "900 K": -16}, "c": {"300 K": 660, "600 K": 483, "900 K": 391}}, "undoped_conductivity_over_relaxation_time_1e18_per_ohm_m_s": {"300 K": 0.0012, "600 K": 0.14, "900 K": 0.87}, "undoped_conductivity_over_relaxation_time_by_axis_1e18_per_ohm_m_s": {"a": {"300 K": 0.0013, "600 K": 0.16, "900 K": 1.1}, "c": {"300 K": 0.00098, "600 K": 0.097, "900 K": 0.46}}, "undoped_carriers_of_each_sign_per_cm3": {"300 K": 9800000000000000.0, "600 K": 1.7e+18, "900 K": 1.3e+19}, "fermi_level_below_the_valence_band_top_eV": {"300 K": [-0.1, -0.04, 0.04, 0.16], "600 K": [-0.23, -0.15, -0.03, 0.14], "900 K": [-0.27, -0.24, -0.11, 0.11]}, "conductivity_mass_in_electron_masses": {"300 K": [0.47, 0.47, 0.52, 0.79], "600 K": [0.66, 0.66, 0.69, 0.92], "900 K": [0.85, 0.85, 0.87, 1.1]}, "seebeck_mass_in_electron_masses": {"300 K": [1.5, 1.5, 1.7, 2.2], "600 K": [1.9, 1.9, 1.9, 2.0], "900 K": [1.9, 1.9, 1.9, 1.9]}, "highest_power_factor_over_relaxation_time_1e10_W_per_m_K2_s": {"300 K": 20, "600 K": 43, "900 K": 56}, "doping_at_that_power_factor_per_cm3": {"300 K": 4e+20, "600 K": 5e+20, "900 K": 6e+20}, "seebeck_coefficient_at_that_power_factor_microvolt_per_K": {"300 K": 106, "600 K": 161, "900 K": 176}, "gap_of_these_bands_eV": 0.39}, "ground_state": {"method": "r²SCAN+rVV10", "program": "dft", "energy_above_hull_meV_per_atom": 85, "magnetic_order": "none"}, "notes_on_the_results": {"notes": ["The undoped crystal's own electrons and holes change the coefficient by 10 μV/K or more up to 10¹⁹ per cm³ at 600 K and up to 10²⁰ at 900 K, and the second set's often at heavier doping and lower temperature too. Those values hang on the gap, and on giving electrons and holes the same relaxation time. r²SCAN usually makes a gap too narrow. HSE06 gives these bands a gap of 0.62 eV.", "The bands have a gap of 0.39 eV, against a gap of 0.74 eV without spin–orbit coupling.", "The sums count the calculated bands' states within 1.2 eV of the band edges, with BoltzTraP2's limit on the Fermi function's argument (fd._FD_XMAX) set to 60. For the second set, our script finds the mean squared velocity at each energy in bins of 0.005 meV, on up to eight randomly shifted k-meshes.", "BoltzTraP2 interpolated the bands from 1,583 k-points that symmetry leaves distinct, and misses further points near the edges by about 1 meV. The crystal's lattice planes lie up to 15.7 Å apart, so each k-point near a band edge was put on a line of 16 across the zone, at right angles to those planes. As a check, the sums were repeated with lines of half as many, and with a Fourier series that is smoother from one line to the next, each time with other random shifts. That changes the given tables of Seebeck coefficients and conductivities by 2% or less, with a coefficient's size taken as at least 86 μV/K and at most 500.", "The undoped values hang on the gap, and the coefficient above all on the assumption that electrons and holes have the same relaxation time. At 300, 600 and 900 K the two sets disagree even in its sign, so the bands alone don't settle it. At 300 K they hold only for a perfect crystal, since a real one's defects can outnumber so few carriers."]}, "run_times": {"this_property": ["r²SCAN single point (9 atoms, 72 k-points): 7 s on 4 vCPUs (Intel Xeon Platinum 8375C).", "r²SCAN single point (9 atoms, 225 k-points): 8 s on 4 vCPUs (AMD EPYC).", "r²SCAN single point with band energies, 3 runs (9 atoms, 144 k-points): from 8 s (bands at 19 k-points) to 16 s (bands at 96 k-points) on 4 vCPUs (AMD EPYC), summing to 32 s.", "r²SCAN+SOC single point with band energies, 3 runs (9 atoms, 144 k-points): from 9 s (bands at 27 k-points) to 19 s (bands at 100 k-points) on 16 vCPUs (AMD EPYC), summing to 47 s.", "r²SCAN+SOC single point with band energies, 6 runs (9 atoms, 144 k-points): from 56 s (bands at 232 k-points) to 2.3 min (bands at 233 k-points) on 16 vCPUs (Intel Xeon), summing to 7.8 min.", "BoltzTraP2, band interpolation and Boltzmann transport, 3 runs (9 atoms, 7 bands): from 13 s (799 irreducible k-points) to 41 s (1,583 irreducible k-points) on 4 vCPUs (AMD EPYC), summing to 88 s.", "Together these used 2.4 vCPU-hours."]}}